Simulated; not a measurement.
{"formula": "Hf3TiN4", "space_group": "Pm-3m", "property": "a calculation that gave no result", "of": {"calculation": "a slab", "settings": {"faces": 3, "most_electrons": 2100, "hybrid_electrons": 1200, "states": true, "thickness": 12, "hybrid": false}, "face": "(2 1 0)", "cut": "2 of 2"}, "method": {"name": "a slab, for the crystal as relaxed in r²SCAN", "program": "dft"}, "notes": ["Those differ slightly, which adds to the error of any difference between the runs, and can by itself fail a check."], "caution": "The crystal's structure or ground state is in some doubt; see the notes after the results.", "structure": {"cell": {"a": 4.469}, "sites": [["Hf", "3c", 0, 0.5, 0.5], ["Ti", "1a", 0, 0, 0], ["N", "1b", 0.5, 0.5, 0.5], ["N", "3d", 0.5, 0, 0]], "relaxed_in": "r²SCAN", "starting_structure": "an ordered model of a disordered alloy, made by putting other elements into a structure from the Materials Project or the Crystallography Open Database and relaxing it with the learned potential PET-OMat"}, "ground_state": {"method": "r²SCAN", "program": "dft", "energy_above_hull_meV_per_atom": 42, "magnetic_order": "antiferromagnetic"}, "notes_on_the_results": {"notes": ["The slab of (2 1 0) gave no values. A run needed more time or memory than it was given.", "The remaining notes are on the crystal's structure and ground state.", "Only some starts reach its moments, and DFT often gives such a metal moments that the real one lacks, so this one's may not be real.", "Relaxing the crystal in its magnetic order failed or led to another order, so its structure is not its own minimum."]}, "run_times": {"this_calculation": ["The learned potential PET-OMat, first guess at the structure, which DFT may not use (16 atoms): 7 s on 4 vCPUs (Intel Xeon).", "The learned potential PET-OMat, screening and relaxations of candidate slabs, 3 runs (at most 96 atoms): from 35 s (1 face) to 61 s (6 faces) on 16 vCPUs (Intel Xeon), summing to 2.5 min.", "r²SCAN relaxation in a fixed cell (48 atoms, 36 k-points, spin-polarised, cell with vacuum, 5 steps): 52 min on 16 vCPUs (Intel Xeon).", "r²SCAN single point, 4 runs (spin-polarised): from 35 s (16 atoms, 1,215 k-points) to 3.2 min (32 atoms, 117 k-points, cell with vacuum) on 16 vCPUs (AMD EPYC), summing to 5.7 min.", "r²SCAN relaxation in a fixed cell (32 atoms, 54 k-points, spin-polarised, cell with vacuum, 6 steps): 2.6 min on 16 vCPUs (AMD EPYC).", "r²SCAN relaxation in a fixed cell, with its SCF unconverged, 4 runs (96 atoms, 20 k-points, spin-polarised, cell with vacuum): 3.5 to 9.7 h each on 16 vCPUs (AMD EPYC), summing to 25 h.", "r²SCAN relaxation in a fixed cell, out of memory, 2 runs (96 atoms, 20 k-points, spin-polarised, cell with vacuum): 7 s each on 32 vCPUs (AMD EPYC).", "Together these used 416 vCPU-hours."]}}